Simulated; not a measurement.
{"fragment": "CH3NH2", "formula": "CH5N", "face": "CoAl(110)", "about": "Part of a network of reactions for the thermal atomic layer deposition of CoAl on itself. The slab was cut from the crystal at rev-vdW-DF2's lattice (a = 2.839 Å), and is 6.2 Å thick, with its lowest 50% of atoms held and Al and Co outermost. It's the face that NiAl and RhAl have lowest in rev-vdW-DF2, and its surface energy is 5% above that of CoAl's own lowest, (210), at the middle of the film's range of chemical potentials. In rev-vdW-DF2's tests of this slab with Cl, CO and an adatom, a finer k-mesh than the energies' moved an energy of adsorption by up to 0.02 eV (0.8%), a wider cell (where the site was the same) by 0.006 eV (0.3%), and more held layers by 0.04 eV (1.9%), where the percentages are of those energies' mean size. The clean slab has no moment in rev-vdW-DF2, but r²SCAN+rVV10 has a magnetic state that is 41 meV an atom lower, which isn't used.", "method": "Plane-wave PAW DFT. rev-vdW-DF2 made the structures and vibrations, from starts that learned potentials proposed, and r²SCAN+rVV10, optB88-vdW and RPBE are single points on those structures. optB88-vdW is close kin to rev-vdW-DF2, so their agreement shows little, and RPBE has no dispersion, so it binds large fragments too weakly. A star marks what is adsorbed. Each fragment is alone in its cell on a clean face, where a film that grows is crowded and rough. Energies are electronic, with no zero-point energy unless they say so. The slab is Al32Co32, with its lowest 32 atoms held, in a cell of 0.91 nm² by 22.5 Å, with a dipole correction. Its k-mesh is 2×2 shifted for structures and 3×3 shifted for energies, which are extrapolated from a Gaussian smearing of 0.2 eV. Each energy had a search for lower electronic states. rev-vdW-DF2's also tested for a magnet, and the other methods have spin only where it found one. Free molecules and solids were relaxed in rev-vdW-DF2 too, in cells and meshes of their own, and each method has one cutoff for them and the slab. Atoms count as bonded within 1.22 times the sum of their covalent radii plus 0.1 Å, and hollows of different stacking aren't told apart. Wavenumbers are with the slab held still, so by the reduced mass the stretch of a bond to one of its atoms is too low, by up to about half where that atom is much the lighter.", "search": "The learned potential PET-MAD relaxed 40 starts, which were made by docking it at random sites. It then tried 16 changes to the lowest. Another learned potential relaxed 96 more starts. DFT relaxed 5 of the proposed structures.", "known_errors": ["Against 9 binding energies of H, O and small molecules on Ru, Rh and Ir, derived from measurements, the mean absolute error was 0.33 eV (29% of the mean size) in rev-vdW-DF2, 0.49 (43%) in r²SCAN+rVV10, 0.33 (29%) in optB88-vdW and 0.29 (25%) in RPBE. In rev-vdW-DF2, all of them were too strong. RPBE's error is mostly that of NH₃ and two alkanes, which it binds too weakly or not at all. In rev-vdW-DF2, 7 differences between them of over 0.2 eV (0.61 on average) were 25% off, and 100% had the right sign. So rev-vdW-DF2 missed our pass mark (0.2 eV and 25%, with differences under 50% off and 85% right in sign). Trends between faces are barely tested. No measured case had a halogen, a precursor or a large ligand, or was on Mo or a compound.", "A random 75 early fragments were searched again, about three times as hard and from another seed. In rev-vdW-DF2 that found a state over 0.1 eV lower (3% of a mean formation energy) in 6 of them, by at most 0.8 eV. The larger ones among them had had about 50 to 65 starts on PET-MAD, where later ones have 112."], "adsorption_energy_eV": {"reaction": "CH3NH2(g) → CH3NH2*", "rev-vdW-DF2": -1.11, "r²SCAN+rVV10": -1.29, "optB88-vdW": -1.1, "RPBE": -0.49, "range": "0.80 eV, 80% of their mean size (0.19 eV without RPBE)", "signs": "agree"}, "formation_energy_eV": {"reaction": "CH4(g) + NH3(g) → CH3NH2* + H2(g)", "rev-vdW-DF2": -0.07, "r²SCAN+rVV10": -0.14, "optB88-vdW": -0.07, "RPBE": 0.67, "range": "0.81 eV, 341% of their mean size (0.07 eV without RPBE)", "signs": "differ, but only by RPBE's"}, "desorption": {"about": "Whole, by detailed balance with an ideal gas, assuming that every collision sticks with no barrier, on 15 sites a nm². It may react sooner. The adsorbate's atoms vibrate harmonically on a rigid slab, with imaginary modes and those under 50 cm⁻¹ raised to that, which understates the entropy of what is loosely bound.", "°C": [200, 300, 400], "rev-vdW-DF2_zero_point_change_on_adsorbing_eV": 0.09, "free_energy_of_adsorption_at_10_Pa_eV": {"rev-vdW-DF2": [0.17, 0.42, 0.67], "r²SCAN+rVV10": [-0.01, 0.24, 0.48], "optB88-vdW": [0.18, 0.43, 0.68], "RPBE": [0.79, 1.04, 1.29]}, "log10_rate_constant_per_s": {"rev-vdW-DF2": [6.0, 7.8, 9.1], "r²SCAN+rVV10": [4.0, 6.2, 7.7], "optB88-vdW": [6.1, 7.9, 9.2], "RPBE": [12.6, 13.3, 13.7], "range": [8.6, 7.1, 6.0], "range_without_RPBE": [2.1, 1.7, 1.5]}}, "in_rev-vdW-DF2": {"bonded": "N to 1 Co", "bonds_to_the_slab_Å": {"N5–Co(s)": [2.07]}, "own_bonds_Å": {"C1–H2": 1.1, "C1–H3": 1.1, "C1–H4": 1.1, "C1–N5": 1.49, "N5–H6": 1.03, "N5–H7": 1.03}, "bader_charge_e": 0.08, "bader_charges_e": {"C1": 0.29, "H2": 0.03, "H3": 0.02, "H4": 0.01, "N5": -0.98, "H6": 0.36, "H7": 0.35}, "work_function_eV": {"clean": 5.0, "with_it": 4.01}, "d_band_centre_of_the_bonded_atoms_when_clean_eV": -0.72, "largest_move_of_a_slab_atom_Å": 0.21, "wavenumbers_cm-1": "47 98 135 207 255 350 565 971 973 1011 1185 1294 1396 1441 1448 1585 2928 3003 3025 3317 3371", "poses_and_their_eV_above_it_on_the_structures_mesh": [["N to 1 Co", 0.0], ["N to 1 Al", 0.13], ["N to 1 Al", 0.15]], "structure_Å": "C1 0.00 0.00 2.94; H2 -0.79 -0.73 2.71; H3 0.97 -0.46 2.72; H4 -0.04 0.28 4.00; N5 -0.18 1.19 2.07; H6 0.55 1.88 2.28; H7 -1.06 1.65 2.32; Co(s) -0.16 1.04 0.00"}, "run_times": ["a search for a fragment's poses with the learned potential PET-MAD (71 atoms): 150 s on 16 vCPUs (AMD EPYC).", "relaxations with a learned potential, and not DFT (71 atoms): 4 s on one shared H100.", "rev-vdW-DF2 relaxation of a slab, 6 runs (64 to 71 atoms): 17 to 102 s each on 16 vCPUs (AMD EPYC).", "rev-vdW-DF2 single point on a slab, with a search for lower electronic states, 3 runs (64 to 71 atoms): 11 to 348 s each on 16 vCPUs (AMD EPYC).", "r²SCAN+rVV10 single point on a slab, with a search for lower electronic states, 2 runs (64 to 71 atoms): 62 to 106 s each on 16 vCPUs (AMD EPYC).", "optB88-vdW single point on a slab, with a search for lower electronic states, 2 runs (64 to 71 atoms): 23 to 43 s each on 16 vCPUs (AMD EPYC).", "RPBE single point on a slab, with a search for lower electronic states, 2 runs (64 to 71 atoms): 15 to 32 s each on 16 vCPUs (AMD EPYC).", "rev-vdW-DF2 force constants of an adsorbate by finite differences in the DFT code, 2 runs (71 atoms): 198 to 361 s each on 16 vCPUs (AMD EPYC)."]}